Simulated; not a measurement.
{"formula": "Bi2Se3", "space_group": "C2/m", "property": "band gap under pressure", "method": {"name": "r²SCAN+rVV10, from cells of slightly less and more volume with the shape and atoms relaxed, at 0 K", "program": "dft", "known_error": "In our tests of r²SCAN on nine mostly stiff crystals without moments, the gap's dE/d ln V was on average 1.0 eV from the measured one and its dE/dP 7 meV per GPa, though a soft crystal's error per GPa can be many times that."}, "notes": ["Its molecules, chains or layers are only weakly bound to one another, so the modulus, and any slope per GPa, is rough.", "The remaining notes are on the crystal's structure and ground state.", "A crystal with this formula and space group has been made, but this one began from another, predicted structure, and needn't have the same arrangement of atoms.", "The ground state's two gaps alone don't show whether spin–orbit coupling has inverted the bands.", "Without spin–orbit coupling, the gap in r²SCAN+rVV10 of a compound of Pb, Bi or Po can be far wider than the real one, as it is in PbTe and Bi₂Te₃.", "With spin–orbit coupling a gap in r²SCAN+rVV10 is usually too narrow, unless the bands are inverted, so it needn't be nearer the real one than the gap without."], "caution": "Some of these results are doubtful; see the notes after them.", "values": {"gap_slope_with_pressure_meV_per_GPa": -90.5, "gap_slope_with_log_volume_eV": 2.07, "least_direct_gap_slope_with_log_volume_eV": 1.86, "hydrostatic_bulk_modulus_GPa": 22.9}, "measured": ["Measured on Bi2Se3 (rhombohedral tetradymite, R-3m): bulk modulus 53 GPa (300 K, high-pressure powder XRD)."], "structure": {"cell": {"a": 14.631, "b": 4.113, "c": 9.936, "beta": 95.4}, "sites": [["Bi", "4i", 0.1193, 0, 0.472], ["Bi", "4i", 0.3125, 0, 0.8677], ["Se", "4i", 0.1261, 0, 0.9515], ["Se", "4i", 0.273, 0, 0.3394], ["Se", "4i", 0.4671, 0, 0.6913]], "relaxed_in": "r²SCAN+rVV10", "starting_structure": "a calculated one from the Open Quantum Materials Database"}, "ground_state": {"method": "r²SCAN+rVV10", "program": "dft", "energy_above_hull_meV_per_atom": 33, "band_gap_eV": 1.11, "band_gap_with_spin_orbit_eV": 0.61, "magnetic_order": "none"}, "notes_on_the_results": {"notes": ["With 2% less and more volume (steps of 0.02 in ln V), and the shape and atoms relaxed, the pressure changes by +0.51 and −0.41 GPa, which is a bulk modulus of 22.9 GPa. Each 1% of volume changes a by 0.47%, b by 0.09% and c by 0.40%, and the angles too.", "The r²SCAN+rVV10 gap changes by −43 meV when squeezed and by +40 meV when stretched, so dE/d ln V is 2.07 eV and dE/dP is −90.5 meV per GPa.", "The least direct gap changes by −38 meV when squeezed and by +36 meV when stretched, so its dE/d ln V is 1.86 eV and its dE/dP is −81.1 meV per GPa.", "Its elastic constants didn't settle whether the structure is mechanically stable, and these results are for it with its symmetry kept.", "Spin–orbit coupling may invert the bands, and these values, which leave it out, could then be far off.", "The remaining notes are on the crystal's structure and ground state.", "The crystal lies 33 meV per atom above another structure of this formula, a measured one (COD 9011965) in space group R-3m."]}, "run_times": {"this_property": ["r²SCAN+rVV10 relaxation in a fixed cell, 9 runs (10 atoms, 120 k-points): from 10 s (1 step) to 28 s (6 steps) on 16 vCPUs, summing to 2.8 min.", "r²SCAN+rVV10 single point with band energies, 3 runs (10 atoms, 36 k-points, bands at 63 k-points): 9 to 10 s each on 16 vCPUs (Intel Xeon), summing to 29 s.", "Together these used 53 vCPU-minutes."]}}